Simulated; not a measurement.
{"formula": "CuCrHfS4", "space_group": "P2/m", "property": "altermagnetism and spin splitting", "method": {"name": "r²SCAN", "program": "dft", "known_error": "Its classing of a given order agreed with a second analysis for all 137 antiferromagnets in our tests, so it is as sure as the calculated order and structure."}, "notes": ["The values leave out spin–orbit coupling.", "The remaining notes are on the crystal's structure and ground state.", "r²SCAN can choose the wrong magnetic order, or give one to a crystal that really has none."], "caution": "The crystal's structure or ground state is in some doubt; see the notes after the results.", "values": {"is_altermagnet": false, "largest_spin_moment_within_a_sphere_μB": 2.74}, "structure": {"cell": {"a": 5.864, "b": 3.559, "c": 6.082, "beta": 91.62}, "sites": [["Cu", "1a", 0, 0, 0], ["Cr", "1d", 0.5, 0, 0], ["Hf", "1h", 0.5, 0.5, 0.5], ["S", "2m", 0.2542, 0, 0.3174], ["S", "2n", 0.2598, 0.5, 0.8403]], "relaxed_in": "r²SCAN", "starting_structure": "a calculated one from the Materials Project"}, "ground_state": {"method": "r²SCAN", "program": "dft", "energy_above_hull_meV_per_atom": 81, "magnetic_order": "antiferromagnetic"}, "notes_on_the_results": {"notes": ["In the calculated order, spins are parallel out to 3.56 Å, and opposed in all of the Cr–Cr pairs at 5.86 Å and in all at 6.08 Å. The real crystal's pattern can be another.", "It isn't an altermagnet, since a translation takes one spin's atoms to the other's, which makes the two spins' bands the same at every k-point. None of the orders that were searched is one.", "The remaining notes are on the crystal's structure and ground state.", "The crystal lies 81 meV per atom above another structure of this formula, one from the Materials Project in space group Imma.", "Without a U, the gap in r²SCAN of a compound with moments on an open d shell can be several times too narrow."]}}